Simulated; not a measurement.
{"formula": "CaGaF6", "space_group": "Fm-3m", "property": "optical response and colour of a metal", "method": {"name": "r²SCAN", "program": "dft", "known_error": "In our tests on 21 metals, its reflectance near 633 nm missed the measured one by 4 percentage points in the median, but by 19 to 28 in copper, TiN and AuAl₂, and in an earlier test by 38 in VN."}, "notes": ["The spectrum is that of independent particles, without local fields or spin–orbit coupling. The free electrons' damping isn't calculated, but taken as 0.1 eV. The transitions between bands are smeared by 0.1 eV, and their lifetimes, which would smooth peaks and dips, are left out.", "A reflectance is a flat surface's at normal incidence, and the colour is that of its mirror reflection in daylight. They and ε are means over polarisations. The film is free-standing and has that mean ε, and the sunlight is AM1.5G. The sphere is far smaller than the wavelength, and a value for a range is a mean over photon energy.", "These are the figures of the magnetic order that is given, and can change much with that order. The plasma energy and colour can be far off if the moments are false.", "The lowest plasmon is taken as the first energy at which ε₁ rises through zero with an ε₂ under 2, or under 5 if that zero is sharp. The strongest peak of energy loss can lie far higher.", "The remaining notes are on the crystal's structure and ground state.", "r²SCAN can give a metal moments that are too large, or that the real one lacks, and can choose the wrong order."], "caution": "The crystal's structure or ground state is in some doubt; see the notes after the results.", "values": {"unscreened_plasma_energy_of_free_electrons_eV": 1.1, "lowest_plasmon_eV": 1.15, "interband_onset_eV": null, "width_of_clear_window_above_plasmon_eV": 8.64, "reflectance_percent": {"450 nm": 4, "550 nm": 1, "633 nm": 0, "650 nm": 0}, "permittivity_at_633_nm": {"ε1": 1.3, "ε2": 0.02}, "interband_ε2": {"0.5 eV": 6.3, "0.75 eV": 0.82, "1 eV": 0.14, "1.25 eV": 0.05, "1.5 eV": 0.01, "2 eV": 0.0, "3 eV": 0.08, "5 eV": 0.0}, "colour_CIELAB": {"L*": 11, "a*": -1, "b*": -16, "C*": 16}, "sunlight_absorbed_by_an_opaque_piece_percent": 84, "daylight_through_a_10_nm_film_percent": 99, "absorption_of_a_small_sphere_in_water_um2_per_um3": {"400 to 700 nm": 2.3, "700 to 1350 nm": 1.3}, "mean_interband_ε2_from_800_to_2500_nm": 0.96}, "structure": {"cell": {"a": 8.245}, "sites": [["Ca", "4a", 0, 0, 0], ["Ga", "4b", 0.5, 0.5, 0.5], ["F", "24e", 0.2722, 0, 0]], "relaxed_in": "r²SCAN", "starting_structure": "a calculated one from the Alexandria database"}, "ground_state": {"method": "r²SCAN", "program": "dft", "energy_above_hull_meV_per_atom": 155, "magnetic_order": "ferromagnetic", "kind_of_order_is_decided_in_this_method": false}, "notes_on_the_results": {"notes": ["With the transitions between bands, the lowest plasmon lies at 1.15 eV, where the mean ε₁ rises through zero and ε₂, with the free electrons' part, is 0.16.", "Up to 8 eV, the mean ε₂ of the transitions between bands has a local peak of 0.87 at 2.8 eV. It is already over 1 at 0.3 eV, the lowest energy that is looked at, so no onset is given. But it falls under 1 higher up. Counting only energies below 5 eV, it stays there longest from 0.74 eV, and that stretch ends at 9.79 eV. It stays under 1 from the plasmon up to 9.79 eV, which is a clear window of 8.64 eV.", "Between 0.5 and 5 eV, a small sphere of it in water absorbs with its most prominent peak at 0.75 eV, where its cross-section for each volume is 69 μm² per μm³ and ε is −3.3 + 1.1i. The sphere's plasmon needs ε₁ near −3.5 and a small ε₂.", "The remaining notes are on the crystal's structure and ground state.", "The magnetic order is undecided, since the lowest states are too close to rank with confidence.", "The crystal's carriers and moments are those of holes in its anions' p bands. A functional without exact exchange spreads such holes too far, and so can a hybrid on the same symmetric structure. A real crystal would probably trap them, on single anions or in bonds between two, and not be a magnetic metal."]}, "run_times": {"this_property": ["r²SCAN single point with independent-particle optics (8 atoms, 864 k-points, 80 bands, k·p interpolation between the k-points, spin-polarised): 50 s on 4 vCPUs (AMD EPYC)."]}}